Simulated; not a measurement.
{"formula": "LiCdAsS4", "space_group": "I-4", "property": "band gap", "method": {"name": "HSE06, without phonons or spin–orbit coupling, but for the values that name the coupling", "program": "dft", "known_error": "In our tests on 150 semiconductors to which it gave 1 to 4 eV, HSE06 missed the measured gap by 0.3 eV on average, and was up to about 1 eV too narrow in ionic ones."}, "notes": ["Coordinates of k are in the reciprocal axes of the conventional cell."], "values": {"band_gap_eV": 3.22, "gap_type": "indirect", "valence_top_at": "zone-boundary point k = (0.5, 0.5, 0)", "conduction_bottom_at": "zone-boundary point k = (0, 0, 1)", "least_direct_gap_eV": 3.45, "least_direct_gap_at": "zone-boundary point k = (0.5, 0.5, 0)", "band_gap_with_spin_orbit_eV": 3.22}, "structure": {"cell": {"a": 5.996, "c": 9.309}, "sites": [["Li", "2a", 0, 0, 0], ["Cd", "2b", 0, 0, 0.5], ["As", "2c", 0, 0.5, 0.25], ["S", "8g", 0.2144, 0.2687, 0.1348]], "relaxed_in": "r²SCAN+rVV10", "starting_structure": "a calculated one from the Alexandria database"}, "ground_state": {"method": "r²SCAN+rVV10", "program": "dft", "energy_above_hull_meV_per_atom": 45, "band_gap_eV": 2.38, "magnetic_order": "none"}, "notes_on_the_results": {"notes": ["Spin–orbit coupling doesn't change the gap in r²SCAN on this structure, and so is taken not to change HSE06's."]}, "run_times": {"this_property": ["HSE06 single point with band energies (7 atoms, 4×4×4 k-mesh, bands at 1 k-point): 15 s on 16 vCPUs (Intel Xeon).", "r²SCAN single point, 2 runs (7 atoms): 7 s (4×4×4 k-mesh) and 12 s (245 k-points) on 4 vCPUs (Intel Xeon).", "r²SCAN single point with band energies, 3 runs (7 atoms, 4×4×4 k-mesh): from 7 s (bands at 9 k-points) to 11 s (bands at 64 k-points) on 4 vCPUs (Intel Xeon), summing to 27 s.", "r²SCAN+SOC single point with band energies (7 atoms, 4×4×4 k-mesh, with a search for the band edges over many further k-points): 19 s on 16 vCPUs (Intel Xeon).", "Together these used 12 vCPU-minutes.", "Of these, the runs added for a study of the band edges with spin–orbit coupling (methods run: r²SCAN, r²SCAN+SOC) used 8.1 vCPU-minutes.", "A calculation may also rest on runs that weren't added for it."]}}